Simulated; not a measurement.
{"formula": "C13H9CuN3O3S2", "space_group": "P-1", "property": "band gap", "method": {"name": "HSE06, without phonons or spin–orbit coupling", "program": "dft", "known_error": "In our tests on nine magnetic oxides of copper, HSE06's gap was always wider than the measured one, by 1.4 eV on average."}, "notes": ["The least direct gap is taken within one spin.", "Excitations within a partly filled d shell can absorb light far below this gap.", "Coordinates of k are in the reciprocal axes of the conventional cell.", "The remaining notes are on the crystal's structure and ground state.", "r²SCAN binds monovalent Cu in oxides too weakly against divalent Cu and the metal, by about 0.1 eV for each Cu atom in our test against measurement. So it makes Cu₂O unstable against CuO and Cu, though the real one is stable.", "r²SCAN+rVV10 can choose the wrong magnetic order, or give one to a crystal that really has none."], "caution": "The crystal's structure or ground state is in some doubt; see the notes after the results.", "values": {"band_gap_eV": 2.59, "gap_type": "indirect", "valence_top_at": "zone-boundary point k = (0.5, 0.5, 0)", "conduction_bottom_at": "Γ", "least_direct_gap_eV": 2.68, "least_direct_gap_at": "Γ", "sizes_of_the_largest_moments_within_atomic_spheres_μB": {"Cu": 0.73}}, "structure": {"cell": {"a": 7.298, "b": 7.444, "c": 12.869, "alpha": 82.4, "beta": 85.68, "gamma": 74.21}, "sites": [["Cu", "2i", 0.1919, 0.0436, 0.1398], ["C", "2i", 0.0167, 0.7226, 0.7192], ["C", "2i", 0.0942, 0.6749, -0.0057], ["C", "2i", 0.0981, 0.6364, 0.8183], ["C", "2i", 0.1825, 0.015, 0.3766], ["C", "2i", 0.213, 0.1069, 0.4589], ["C", "2i", 0.2514, 0.5204, 0.0101], ["C", "2i", 0.2516, 0.478, 0.8288], ["C", "2i", 0.2305, 0.8176, 0.3876], ["C", "2i", 0.2896, 0.004, 0.5508], ["C", "2i", 0.3306, 0.421, 0.9265], ["C", "2i", 0.3088, 0.7161, 0.4794], ["C", "2i", 0.3402, 0.8088, 0.5608], ["C", "2i", 0.3614, 0.9561, 0.922], ["O", "2i", -0.0221, 0.7439, 0.2791], ["O", "2i", 0.2798, 0.769, 0.1913], ["O", "2i", 0.2735, 0.4971, 0.3161], ["N", "2i", 0.0211, 0.7319, 0.9004], ["N", "2i", 0.1046, 0.1147, 0.2827], ["N", "2i", 0.27, 1.001, 0.9979], ["H", "2i", 0.0256, 0.7546, 0.0576], ["H", "2i", 0.0651, 0.6547, 0.6488], ["H", "2i", 0.1839, 0.2588, 0.4484], ["H", "2i", 0.3091, 0.4798, 0.0874], ["H", "2i", 0.3123, 0.0764, 0.6144], ["H", "2i", 0.3085, 0.4028, 0.7619], ["H", "2i", 0.3437, 0.5641, 0.486], ["H", "2i", 0.4071, 0.7285, 0.631], ["H", "2i", 0.4533, 0.3009, 0.9362], ["S", "2i", 0.183, 0.6949, 0.2876], ["S", "2i", 0.4866, 0.8906, 0.8177]], "relaxed_in": "r²SCAN+rVV10", "starting_structure": "a measured one from the Crystallography Open Database"}, "ground_state": {"method": "r²SCAN+rVV10", "program": "dft", "energy_above_hull_meV_per_atom": 279, "band_gap_eV": 1.23, "magnetic_order": "ferromagnetic", "kind_of_order_is_decided_in_this_method": false}, "notes_on_the_results": {"notes": ["Both edges belong to the majority spin.", "The remaining notes are on the crystal's structure and ground state.", "The crystal's relaxation moved far from the starting structure.", "Its volume ends 13% smaller and its cell's b ends 13% shorter than in the measured structure from which it began. The calculation leaves out thermal and zero-point expansion.", "The magnetic order is undecided, since the lowest states are too close to rank with confidence.", "The gap depends on the order: in r²SCAN+rVV10 and on the same k-points, another state, with opposed spins and no net moment, has a gap that is 0.08 eV wider."]}, "run_times": {"this_property": ["HSE06 single point with band energies (62 atoms, 12 k-points, bands at 7 k-points, spin-polarised): 96 s on 32 vCPUs (Intel Xeon)."]}}